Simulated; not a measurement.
{"formula": "Hf5Ge2Sb2", "space_group": "Cmce", "property": "electric field gradients and quadrupole couplings", "method": {"name": "r²SCAN", "program": "dft", "known_error": "In our tests on 74 crystals, 83 quadrupole couplings of various elements lay typically 10% from the measured ones, and within 25% four times in five, though small ones can be far off."}, "notes": ["The gradients are for atoms at rest. Vzz is the tensor's principal value of largest size. A coupling is the size of eQVzz/h, for the isotope's tabulated quadrupole moment Q (Stone, IAEA, INDC(NDS)-0833, 2021). A site's number counts its element's sites in the structure's order.", "Spin–orbit coupling is left out, which can move the gradients at and beside Hf and Sb. In our tests it moved some heavy elements' by next to nothing, and Bi's in Bi₂Se₃ by over half."], "caution": "Some of these results are doubtful; see the notes after them.", "values": {"sites": {"Hf1": {"Vzz_1e21_V_per_m2": 9.29, "asymmetry": 0.63, "isotope": "177Hf", "quadrupole_coupling_size_MHz": 757, "highest_NQR_line_MHz": 156}, "Hf2": {"Vzz_1e21_V_per_m2": -4.79, "asymmetry": 0.8, "isotope": "177Hf", "quadrupole_coupling_size_MHz": 391, "highest_NQR_line_MHz": 77.9}, "Ge": {"Vzz_1e21_V_per_m2": 6.01, "asymmetry": 0.09, "isotope": "73Ge", "quadrupole_coupling_size_MHz": 28.5, "highest_NQR_line_MHz": 4.74}, "Sb": {"Vzz_1e21_V_per_m2": 6.81, "asymmetry": 0.41, "Vzz_axis": "at 86° to its shortest bond (to Hf)", "isotope": "121Sb", "quadrupole_coupling_size_MHz": 89.5, "highest_NQR_line_MHz": 26.0}}}, "structure": {"cell": {"a": 14.078, "b": 7.289, "c": 7.237}, "sites": [["Hf", "4a", 0, 0, 0], ["Hf", "16g", 0.1265, 0.1605, 0.3349], ["Ge", "8f", 0, 0.1339, 0.6318], ["Sb", "8d", 0.2061, 0, 0]], "relaxed_in": "r²SCAN", "starting_structure": "a calculated one from the Alexandria database"}, "ground_state": {"method": "r²SCAN", "program": "dft", "energy_above_hull_meV_per_atom": 11, "magnetic_order": "none"}, "notes_on_the_results": {"notes": ["By Löwdin's projections, Sb's p orbital along the axis of Vzz holds 1.20 electrons, and the two across it 1.24 each on average. These counts move charge from anions to cations, so they compare only between sites with like neighbours, and to about 0.03 electron. In our tests an imbalance of under 0.2 electron followed the gradient poorly.", "At Hf1, Hf2 and Ge, a coarser mesh of k-points may change the gradient by up to a quarter, or by 0.04 × 10²¹ V/m² where it is small.", "Where the asymmetry is near 1, Vzz's sign and axis say little."]}, "run_times": {"this_property": ["r²SCAN single point with electric field gradients, 2 runs (18 atoms): 35 s (256 k-points) and 54 s (560 k-points) on 16 vCPUs (Intel Xeon).", "r²SCAN single point (18 atoms, 256 k-points): 62 s on 16 vCPUs (Intel Xeon).", "Together these used 40 vCPU-minutes."]}}